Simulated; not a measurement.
{"formula": "CaMg3SiN4", "space_group": "I4_1/a", "property": "doping limits", "method": {"name": "r²SCAN supercells of the charged native defects, at one k-point, corrected for their size, and set against HSE06's band edges", "program": "VASP 6.6.1, with our DFT code for the band edges and the permittivity, and pydefect 0.10.1 for the correction", "known_error": "Where two crystals' limits differed by 0.75 eV or more, the one with the lower value had reached the higher measured carrier density in 26 of 26 p-type pairs, mostly against three oxides, and 36 of 47 n-type ones, and in wide gaps the limits can be too hopeful by 0.7 eV or more."}, "notes": ["The limits are from vacancies of Ca, Mg, Si and N; the vacancy of a whole SiN₄ ion; interstitial Ca, Mg, Si and N; the antisites N on Ca, N on Mg, N on Si, Ca on N, Mg on N, Si on N, Si on Ca, Si on Mg and Mg on Si. Of the sites of N, only three were calculated. Net charges are in brackets, with any spin. With its electrons paired, each is taken at its usual charges, or, if it has none, at growing charges of both signs, up to one that is too great for it, and beyond 4 only as far as its ions' full charges lead. Unpaired electrons are tried where one of those states has a level for them. A listed state needn't be the defect's stable one anywhere in the gap, and at a high charge may include carriers that the host traps beside it. No molecular ion was calculated as an interstitial. The supercell has 72 atoms, and its images lie 10.5 Å apart. There, at one mean-value k-point, away from Γ, VASP relaxed 257 defect structures with PBEsol, and then, with r²SCAN, each defect's best at each charge that it held. A relaxation stops, often at its first step in the second functional, once it is predicted to gain under 4 meV more in the first or 8 meV in the second, and that gain is counted. One that runs out of steps may have up to 50 meV left. The size correction (after Kumagai and Oba) uses a static permittivity of 12.6 to 15.0 by axis.", "A limit is the Fermi level at which the first of these native defects costs nothing, and says nothing of whether a dopant dissolves or is shallow.", "The remaining notes are on the crystal's structure and ground state.", "The gap in r²SCAN is typically 20 to 30% too narrow, by our tests."], "values": {"host_band_gap_eV": 3.7, "p_type_limit_above_valence_band_eV": 0.98, "n_type_limit_below_conduction_band_eV": 0.14, "growth_for_these_limits": "the best for each doping"}, "structure": {"origin_choice": 2, "cell": {"a": 11.376, "c": 13.413}, "sites": [["Ca", "16f", 0.2255, 0.0148, 0.4037], ["Mg", "16f", 0.0067, 0.3841, 0.3221], ["Mg", "16f", 0.0155, 0.0886, 0.0605], ["Mg", "16f", 0.0294, 0.094, 0.5612], ["Si", "16f", 0.0399, 0.0693, 0.8032], ["N", "16f", 0.0398, 0.3992, 0.9137], ["N", "16f", 0.0539, 0.4289, 0.699], ["N", "16f", 0.0877, 0.4226, 0.1843], ["N", "16f", 0.0992, 0.42, 0.4537]], "relaxed_in": "r²SCAN", "starting_structure": "a measured one from the Crystallography Open Database"}, "ground_state": {"method": "r²SCAN", "program": "our DFT code", "energy_above_hull_meV_per_atom": 0, "magnetic_order": "none"}, "notes_on_the_results": {"notes": ["Aligned by the mean electrostatic potential, HSE06's valence-band top lies 0.58 eV below r²SCAN's, and its conduction-band bottom 0.02 eV above r²SCAN's, whose gap is 3.10 eV with the supercell's settings. The chemical potentials are bounded by the crystal's competing phases, calculated in our DFT code with r²SCAN at 0 K, and by N₂ at 1000 K and 1 bar, with free energies from CODATA and the NIST-JANAF tables. Any lower form of its own formula is ignored.", "p-type limit: 0.98 eV, counted from the valence-band top into the gap. With the Fermi level there, Si on Mg (2+) costs nothing. This is in the growth that favours p-type doping most, with chemical potentials, counted from the elements at 0 K, of −1.14 eV for Ca, −0.85 eV for Mg, −2.99 eV for Si and −1.03 eV for N, in equilibrium with N₂ gas at 1000 K and 1 bar, solid Mg₃N₂ from the Materials Project and solid CaMg₂N₂ from the Materials Project.", "In that growth, with the Fermi level at the valence-band top, the formation energies, in the order in which the donors would pin it, are −1.97 eV for Si on Mg (2+), −1.24 eV for the N vacancy (3+), −0.70 eV for the N vacancy (2+, spin 1/2), −0.45 eV for interstitial Mg (2+), 0.05 eV for Mg on N (4+, spin 1/2), 0.08 eV for the SiN₄ vacancy (6+), 0.11 eV for Mg on N (5+), 0.12 eV for the SiN₄ vacancy (5+, spin 1/2), 0.10 eV for interstitial Ca (2+), 0.24 eV for Ca on N (4+, spin 1/2), 0.31 eV for Ca on N (5+), 0.58 eV for interstitial Si (4+), 0.49 eV for Mg on N (3+), 1.60 eV for the SiN₄ vacancy (7+, spin 1/2), 0.71 eV for Ca on N (3+), 0.36 eV for the N vacancy (+), 2.86 eV for Si on N (7+), 2.68 eV for Si on N (6+, spin 1/2), 2.26 eV for Si on N (5+), 2.11 eV for interstitial N (3+), 2.37 eV for interstitial Si (3+, spin 1/2), 1.62 eV for interstitial N (2+, spin 1/2), 3.44 eV for Si on N (4+, spin 1/2), 3.06 eV for N on Mg (3+), 4.01 eV for Si on N (3+), 2.78 eV for Mg on N (2+, spin 1/2), 3.01 eV for Si on Ca (2+), 3.27 eV for Ca on N (2+, spin 1/2), 3.71 eV for N on Mg (2+, spin 1/2), 2.04 eV for interstitial N (+, spin 1), 5.14 eV for N on Si (2+, spin 1/2), 2.62 eV for interstitial Mg (+, spin 1/2), 5.53 eV for Si on N (2+, spin 1/2), 3.15 eV for interstitial Ca (+, spin 1/2), 4.52 eV for Si on Ca (+, spin 1/2), 4.53 eV for N on Mg (+), 5.44 eV for N on Si (+), 5.66 eV for Mg on N (+), 6.10 eV for N on Ca (+), 6.46 eV for Ca on N (+) and 6.73 eV for Si on N (+). Where a defect costs more at a greater charge, by these energies it never takes that charge with the Fermi level in the gap. For a lower form of Ca on N (5+), a lower form of Mg on N (5+) and a lower form of Si on N (7+) there is only a rough estimate from PBEsol, by which each would pin the Fermi level later. Si on Mg (2+) has 4 N at 1.76 to 1.82 Å, where Mg had 4 N at 2.06 to 2.14 Å.", "n-type limit: 0.14 eV, counted from the conduction-band bottom into the gap. With the Fermi level there, the Ca vacancy (2−) and Mg on Si (2−) cost nothing. The mean of this limit and that from DD-RSH-CAM's edge is too near zero to tell whether n-type doping is hindered. This is in the growth that favours n-type doping most, with chemical potentials, counted from the elements at 0 K, of −0.45 eV for Ca, −0.14 eV for Mg, −0.92 eV for Si and −2.25 eV for N, in equilibrium with solid Ca₄MgSi₂N₆ (structure by analogy) and solid CaMgSi from the Materials Project. The limit depends on how stable solid Ca₄MgSi₂N₆ really is, for which only a predicted structure was used.", "In that growth, with the Fermi level at the conduction-band bottom, the formation energies, in the order in which the acceptors would pin it, are −0.28 eV for the Ca vacancy (2−), −0.28 eV for Mg on Si (2−), −0.18 eV for the Mg vacancy (2−), 3.30 eV for N on Mg (5−), 2.80 eV for the Si vacancy (4−), 3.75 eV for N on Ca (5−), 3.19 eV for N on Mg (4−, spin 1/2), 3.45 eV for N on Ca (4−, spin 1/2), 3.04 eV for the N vacancy (3−), 3.04 eV for interstitial N (3−), 5.33 eV for N on Si (5−), 2.24 eV for the N vacancy (2−, spin 1/2), 3.51 eV for N on Ca (3−), 3.63 eV for N on Mg (3−), 3.89 eV for the Si vacancy (3−, spin 1/2), 5.49 eV for N on Si (4−, spin 1/2), 5.05 eV for Si on N (3−), 3.75 eV for interstitial N (2−, spin 1/2), 1.96 eV for the N vacancy (−), 2.04 eV for Mg on Si (−, spin 1/2), 4.21 eV for N on Mg (2−, spin 1/2), 4.26 eV for Si on N (2−, spin 1/2), 2.14 eV for the Mg vacancy (−, spin 1/2), 4.55 eV for N on Ca (2−, spin 1/2), 7.60 eV for Mg on N (3−), 7.70 eV for N on Si (3−), 2.67 eV for interstitial N (−), 2.95 eV for the Ca vacancy (−, spin 1/2), 9.44 eV for Ca on N (3−, spin 1), 3.51 eV for Si on N (−), 7.11 eV for Mg on N (2−, spin 1/2), 7.41 eV for N on Si (2−, spin 1/2), 8.77 eV for Ca on N (2−, spin 3/2), 5.49 eV for N on Mg (−, spin 1), 6.12 eV for N on Ca (−, spin 1), 7.02 eV for Mg on N (−, spin 1), 8.02 eV for Ca on N (−) and 8.64 eV for N on Si (−). Where a defect costs more at a greater charge, by these energies it never takes that charge with the Fermi level in the gap. Around the Ca vacancy (2−), its 6 nearest N (at first 2.53 to 2.91 Å away) move about 0.15 Å outwards, and its 3 nearest Mg (at first 3.06 to 3.08 Å away) move about 0.2 Å inwards.", "HSE06 often falls short in a gap this wide. DD-RSH-CAM, a hybrid whose exact exchange follows the crystal's screening in r²SCAN, puts the band edges 4.4 eV apart, by our DFT code and without spin–orbit coupling. With its edges in place of HSE06's, the same defects would give a p-type limit of 1.49 eV and an n-type limit of 0.29 eV. In our tests on four oxides and nitrides, published n-type limits lay within about 0.2 eV of DD-RSH-CAM's, and three p-type ones between the two hybrids'.", "The SiN₄ vacancy (8+), N on Ca (3+), N on Ca (2+) and N on Si (3+) are left out, since each doesn't hold that charge here, and takes electrons from the valence band or from distant atoms. The N vacancy (4−), N on Si (7−) and N on Si (6−) are left out, since each doesn't hold that charge here, and gives electrons to the conduction band or to distant atoms. Whether a defect holds a charge was tested only in PBEsol or r²SCAN, so a state that is left out might be held with the Fermi level between r²SCAN's band edge and HSE06's. A hole or an electron in a wide orbital that is made of a band's own states is taken to move with that band's edge from r²SCAN to HSE06. The formation energies above include that change, which is 0.58 eV for the SiN₄ vacancy (7+, spin 1/2) and 0.58 eV for the Ca vacancy (−, spin 1/2)."]}, "run_times": {"this_property": ["Our DFT code, r²SCAN single point (72 atoms, 16 k-points): 9 s on 16 vCPUs (AMD EPYC).", "Our DFT code, HSE06 single point with band energies (72 atoms, 2×2×2 k-mesh, bands at 1 k-point): 2.9 min on 32 vCPUs (AMD EPYC).", "Our DFT code, r²SCAN single point with band energies (72 atoms, 3×3×3 k-mesh, bands at 4 k-points): 15 s on 16 vCPUs (AMD EPYC).", "Our DFT code, r²SCAN DFPT Γ-point phonons, permittivity and Born charges with their ground state (72 atoms, 16 k-points, further k-points of its own for the field's response): 6.1 min on 16 vCPUs (AMD EPYC).", "pydefect, finite-size charge corrections, 342 runs: 2 to 3 s each on 4 vCPUs, summing to 12 min.", "Our DFT code, r²SCAN DFPT permittivity and Born charges with their ground state (72 atoms, 16 k-points, further k-points of its own for the field's response): 48 s on 16 vCPUs (AMD EPYC).", "Our DFT code, RPA@r²SCAN dielectric matrix at one q-point with its ground state (72 atoms, 1 k-point, 3,621 empty bands, 100 eV screening cutoff): 4.5 min on 16 vCPUs (AMD EPYC).", "Our DFT code, DD-RSH-CAM single point (72 atoms, 2×2×2 k-mesh): 3.9 min on 32 vCPUs (AMD EPYC).", "Our DFT code, DD-RSH-CAM's screened stand-in single point with band energies (72 atoms, 2×2×2 k-mesh, bands at 1 k-point): 3.5 min on 32 vCPUs (AMD EPYC).", "Its runs, timed or not, include those on the perfect crystal, and any on an element, but not those behind its hull of competing phases."]}}